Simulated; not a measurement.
{"formula": "Ba2Ag2SbP", "space_group": "P-6m2", "property": "spin–orbit splittings at the band edges", "method": {"name": "r²SCAN with spin–orbit coupling", "program": "dft", "known_error": "In our tests on 11 semiconductors with no atom heavier than tellurium, r²SCAN's split-off energies were typically 5% under the measured ones (in Carrier and Wei, arXiv:cond-mat/0403409), while its gaps are usually too narrow, and its spin splittings have had only one test against measurement (Sakano et al., arXiv:1205.3005)."}, "notes": ["The bands, and so the gap, were made self-consistent with spin–orbit coupling, with no atom moved.", "The remaining notes are on the crystal's structure and ground state.", "The ground state's two gaps alone don't show whether spin–orbit coupling has inverted the bands.", "With spin–orbit coupling a gap in r²SCAN+rVV10 is usually too narrow, unless the bands are inverted, so it needn't be nearer the real one than the gap without."], "caution": "Some of these results are doubtful; see the notes after them.", "values": {"r²SCAN_gap_without_the_coupling_eV": 0.23, "r²SCAN_gap_with_the_coupling_eV": 0.12, "valence_top_at": "Γ", "conduction_bottom_at": "Γ", "valence_spin_splitting_meV": 0, "valence_spin_splitting_coefficient_α_eV_Å": "under 0.05", "conduction_spin_splitting_meV": 0, "conduction_spin_splitting_coefficient_α_eV_Å": "under 0.05"}, "structure": {"cell": {"a": 4.683, "c": 9.009}, "sites": [["Ba", "2g", 0, 0, 0.2375], ["Ag", "1c", "1/3", "2/3", 0], ["Ag", "1f", "2/3", "1/3", 0.5], ["Sb", "1d", "1/3", "2/3", 0.5], ["P", "1e", "2/3", "1/3", 0]], "relaxed_in": "r²SCAN+rVV10", "starting_structure": "a calculated one from the Open Quantum Materials Database"}, "ground_state": {"method": "r²SCAN+rVV10", "program": "dft", "energy_above_hull_meV_per_atom": 33, "magnetic_order": "none"}, "notes_on_the_results": {"notes": ["In so narrow a gap the coupling may have inverted the bands, which this calculation doesn't check.", "Without the coupling, neither edge is a threefold level that lies clear of the other bands, so no split-off energy is given.", "Spins at the valence edge: the band's two branches lie within 1 meV of each other. Near Γ they have no splitting that is linear in k, or one with a coefficient under 0.05 eV Å.", "Spins at the conduction edge: the band's two branches lie within 1 meV of each other. Near Γ they have no splitting that is linear in k, or one with a coefficient under 0.05 eV Å.", "The remaining notes are on the crystal's structure and ground state.", "In r²SCAN+rVV10, a gap as narrow as this crystal's is often half the real one, or less."]}, "run_times": {"this_property": ["r²SCAN single point, 2 runs (6 atoms): 7 s (75 k-points) and 12 s (256 k-points) on 4 vCPUs (AMD EPYC).", "r²SCAN single point with band energies, 2 runs (6 atoms, 196 k-points): 12 s (bands at 8 k-points) and 20 s (bands at 76 k-points) on 4 vCPUs (AMD EPYC).", "r²SCAN+SOC single point with band energies (6 atoms, 108 k-points, with a search for the band edges over many further k-points): 18 s on 16 vCPUs (AMD EPYC).", "Together these used 8.2 vCPU-minutes."]}}